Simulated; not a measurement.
{"formula": "CoGaAl2", "space_group": "Cmcm", "property": "optical response and colour of a metal", "method": {"name": "r²SCAN", "program": "dft", "known_error": "In our tests on 21 metals, its reflectance near 633 nm missed the measured one by 4 percentage points in the median, but by 19 to 28 in copper, TiN and AuAl₂, and in an earlier test by 38 in VN."}, "notes": ["The spectrum is that of independent particles, without local fields or spin–orbit coupling. The free electrons' damping isn't calculated, but taken as 0.1 eV. The transitions between bands are smeared by 0.1 eV, and their lifetimes, which would smooth peaks and dips, are left out.", "A reflectance is a flat surface's at normal incidence, and the colour is that of its mirror reflection in daylight. They and ε are means over polarisations. The film is free-standing and has that mean ε, and the sunlight is AM1.5G. The sphere is far smaller than the wavelength, and a value for a range is a mean over photon energy. The dip is the lowest clear local minimum from 390 to 750 nm, and its place is only rough.", "These are the figures of the magnetic order that is given, and can change much with that order. The plasma energy and colour can be far off if the moments are false.", "The lowest plasmon is taken as the first energy at which ε₁ rises through zero with an ε₂ under 2, or under 5 if that zero is sharp. The strongest peak of energy loss can lie far higher. Over 8 eV ε₁ often grazes zero, so the plasmon can be many eV wide, and another zero could have counted. Its energy hasn't been tested against measurement.", "The remaining notes are on the crystal's structure and ground state.", "r²SCAN puts the magnetic metals Cr, Fe and Co too low in energy beside many of their compounds, so one that has been made can seem unstable, most of all where that element is among its competing phases.", "r²SCAN can give a metal moments that are too large, or that the real one lacks, and can choose the wrong order."], "structure": {"cell": {"a": 2.981, "b": 9.181, "c": 8.095}, "sites": [["Co", "4c", 0, 0.2416, 0.25], ["Ga", "4c", 0, 0.957, 0.25], ["Al", "8f", 0, 0.3613, 0.5431]], "relaxed_in": "r²SCAN", "starting_structure": "a calculated one from the Alexandria database"}, "values": {"unscreened_plasma_energy_of_free_electrons_eV": 3.12, "least_unscreened_plasma_energy_over_polarisations_eV": 2.82, "polarisation_of_plasmon_and_onset": "along a", "lowest_plasmon_eV": 16.53, "interband_onset_eV": null, "reflectance_percent": {"450 nm": 57, "550 nm": 53, "633 nm": 54, "650 nm": 54}, "permittivity_at_633_nm": {"ε1": 12, "ε2": 27}, "dip_in_reflectance": {"wavelength_nm": 570, "reflectance_percent": 52}, "interband_ε2": {"0.5 eV": 41, "0.75 eV": 46, "1 eV": 32, "1.25 eV": 35, "1.5 eV": 29, "2 eV": 26, "3 eV": 31, "5 eV": 10}, "colour_CIELAB": {"L*": 79, "a*": 0, "b*": -4, "C*": 4}, "sunlight_absorbed_by_an_opaque_piece_percent": 43, "daylight_through_a_10_nm_film_percent": 15, "width_of_hyperbolic_range_eV": 0.0, "absorption_of_a_small_sphere_in_water_um2_per_um3": {"400 to 700 nm": 7.5, "700 to 1350 nm": 3.6}, "mean_interband_ε2_from_800_to_2500_nm": 37}, "ground_state": {"method": "r²SCAN", "program": "dft", "energy_above_hull_meV_per_atom": 98, "magnetic_order": "antiferromagnetic"}, "notes_on_the_results": {"notes": ["The DFT code found the electrons' ground state again for the spectrum, with its own PAW datasets, at the structure that an earlier build had relaxed. The spectrum's ε₁ includes, at each photon energy, the part from the empty bands above those that are summed, and from the atoms' cores where their datasets allow that.", "The free electrons' plasma energy is 3.12 eV (3.3 along a, 2.8 along b and 3.2 along c). The plasmon is given for light polarised along a, where the crystal conducts best. That polarisation's ε₁ first rises through zero at 0.46 eV, but with an ε₂ of 39 that is too damped to count as a plasmon. The lowest zero that is sharp, or has little loss, is the plasmon at 16.53 eV.", "Up to 8 eV, the mean ε₂ of the transitions between bands has local peaks of 44 at 0.7 eV and 34 at 2.5 eV. For light polarised along a, the ε₂ of the transitions between bands is already over 1 at 0.3 eV, the lowest energy that is looked at, so no onset is given. A clear window, in which it stays under 1 just above the plasmon, is looked for only where the plasmon lies under 5 eV.", "At 633 nm, depending on the polarisation, it reflects 50% along a, 55% along b and 57% along c, a contrast of 8 points by the unrounded values.", "The absorption of a small sphere of it in water has no strong, clear peak between 0.5 and 5 eV, but rises to 37 μm² per μm³ by 5 eV. The sphere's plasmon needs ε₁ near −3.5 and a small ε₂.", "From 3.57 eV to 3.94 eV, ε₁ is negative for one polarisation and positive for another, and that is the widest of several such stretches. But to count as hyperbolic it has to be larger in size than ε₂ in both, and no such range is 0.05 eV wide. Within that stretch it comes nearest at 3.80 eV, where ε is −13 + 23i along a, 2.6 + 23i along b and −6.5 + 22i along c."]}, "run_times": {"this_property": ["r²SCAN single point with independent-particle optics (8 atoms, 768 k-points, 46 empty bands, k·p interpolation between the k-points, spin-polarised): 47 s on 16 vCPUs (Intel Xeon)."]}}